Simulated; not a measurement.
{"formula": "AuInS2", "space_group": "P6_3/mmc", "property": "relaxed structure and formation energy", "method": {"name": "r²SCAN", "program": "our DFT code", "known_error": "On compounds other than oxides and halides in our tests, it missed measured formation enthalpies by 0.06 eV per atom and volumes by 1.6% on average. Its competing phases and elements may have used any of our builds. Put on one zero, their energies agreed within 0.13 meV per atom in nine of ten, but about one magnetic run in fifty ended in another state."}, "notes": ["A learned potential took the relaxation's first steps, and DFT finished it. No distortion of lower symmetry was looked for, except any that an order of spins or orbitals brings, so the crystal may be unstable against one.", "The values with spin–orbit coupling rest on a further run, with no atom moved. All the others leave it out. In our tests on six compounds, our DFT code and VASP differed by 0.01 eV per atom on average in the coupling's effect on the formation energy.", "The hull is built from a list of measured and predicted phases of these elements, in the same method. Most of those were relaxed by a learned potential and then loosely by DFT, which in a few left the potential's cell as it was.", "In our tests the cohesive energies of 22 transition metals missed by 0.4 eV per atom on average, and a compound carries its elements' errors in proportion.", "The formation energy is relative to fcc Au, tetragonal In and orthorhombic S₈.", "The gap in r²SCAN is typically 20 to 30% too narrow, by our tests."], "caution": "Some of these results are doubtful; see the notes after them.", "structure": {"cell": {"a": 3.882, "c": 14.609}, "sites": [["Au", "2c", "1/3", "2/3", 0.25], ["In", "2a", 0, 0, 0], ["S", "4f", "1/3", "2/3", 0.0937]], "relaxed_in": "r²SCAN", "before_relaxation": {"source": "a calculated one, made by putting other elements into a structure from the Materials Project or the Crystallography Open Database and relaxing it with the learned potential PET-OMat", "space_group": "P6_3/mmc", "cell": {"a": 3.964, "c": 14.594}, "sites": [["Au", "2c", "1/3", "2/3", 0.25], ["In", "2a", 0, 0, 0], ["S", "4f", "1/3", "2/3", 0.093]]}}, "values": {"formation_energy_eV_per_atom": -0.533, "energy_above_hull_meV_per_atom": 0, "cohesive_energy_eV_per_atom": 3.47, "band_gap_eV": 1.26, "gap_is_direct": false, "least_direct_gap_eV": 1.49, "density_g_per_cm3": 6.55, "volume_Å3_per_atom": 23.83, "magnetic_order": "none", "formation_energy_with_spin_orbit_eV_per_atom": -0.521, "band_gap_with_spin_orbit_eV": 1.26, "least_direct_gap_with_spin_orbit_eV": 1.38, "dimensions_of_bonding": 3, "is_polar": false, "nearest_neighbours_Å": {"Au–S": 2.28, "In–S": 2.63}, "neighbours": {"Au": "2 S at 2.28 Å (180° apart)", "In": "6 S at 2.63 Å [InS₆ octahedron, angles 85 to 95°]", "S": "1 Au at 2.28 Å and 3 In at 2.63 Å"}, "shortest_distances_of_other_pairs_Å": {"Au–Au": 3.88, "In–In": 3.88}, "lowest_mixture_of_other_formulas": [{"formula": "In2S3", "space_group": "I4_1/amd", "share_of_atoms": 0.625, "formation_energy_eV_per_atom": -0.767, "structure_is_from": "the Materials Project"}, {"formula": "Au2S", "space_group": "Pn-3m", "share_of_atoms": 0.375, "formation_energy_eV_per_atom": -0.112, "structure_is_from": "the Materials Project"}], "energy_above_that_mixture_meV_per_atom": -11}, "notes_on_the_results": {"notes": ["Through its 6 S, In shares edges with 6 In. That count leaves out Au.", "Another structure of this formula, one from OQMD in space group R-3m, lies 1 meV per atom below the crystal, which counts as a tie, and has nearly the same volume.", "No moments survive from a start with parallel spins.", "The band gap is indirect, from a point near k = (0.27, 0, 0) to Γ. The least direct gap lies at Γ. Here k is in the reciprocal axes of the conventional cell."]}, "run_times": {"relaxation_and_ground_state": ["Our DFT code, r²SCAN single point, 3 runs (8 atoms): from 6 s (50 k-points) to 11 s (300 k-points) on 4 vCPUs (AMD EPYC), summing to 25 s.", "Our DFT code, r²SCAN relaxation (8 atoms, 72 k-points, 4 steps): 9 s on 4 vCPUs (AMD EPYC).", "Our DFT code, r²SCAN single point with band energies, 2 runs (8 atoms, 72 k-points): 11 s (bands at 57 k-points) and 12 s (bands at 28 k-points) on 4 vCPUs (AMD EPYC).", "Our DFT code, r²SCAN+SOC single point with band energies (8 atoms, 50 k-points, bands at 10 k-points): 17 s on 4 vCPUs (AMD EPYC).", "Together these used 4.9 vCPU-minutes."]}}